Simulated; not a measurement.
{"formula": "SrRhPdSi2", "space_group": "I-4m2", "property": "plasma frequency and Fermi velocity", "method": {"name": "r²SCAN", "program": "The DFT code and BoltzTraP2 26.3.1", "known_error": "In our tests on 28 metals, its plasma frequencies missed the measured ones by 13% in the median and were mostly too high, most of all in the magnets Fe and FeSn, at 1.7 and 2.6 times the measured."}, "notes": ["BoltzTraP2 interpolated the bands from 525 irreducible k-points. The sums over the Fermi surface are at 300 K, without spin–orbit coupling. The plasma frequency is Drude's, unscreened. All electrons are taken to have one mean free path λ, which isn't calculated. Correlations that make electrons heavier are left out."], "values": {"plasma_frequency_eV": 4.57, "rms_fermi_velocity_1e5_m_per_s": 5.0, "resistivity_times_mean_free_path_1e-16_ohm_m2": 12.6, "lowest_plasma_frequency_eV": 4.38, "highest_plasma_frequency_eV": 4.66, "resistivity_times_mean_free_path_along_best_axis_1e-16_ohm_m2": 11.1, "resistivity_times_mean_free_path_along_worst_axis_1e-16_ohm_m2": 17.3}, "structure": {"cell": {"a": 4.198, "c": 10.264}, "sites": [["Sr", "2a", 0, 0, 0], ["Rh", "2c", 0, 0.5, 0.25], ["Pd", "2d", 0, 0.5, 0.75], ["Si", "4e", 0, 0, 0.3705]], "relaxed_in": "r²SCAN", "starting_structure": "a calculated one from the Open Quantum Materials Database"}, "ground_state": {"method": "r²SCAN", "program": "dft", "energy_above_hull_meV_per_atom": 45, "magnetic_order": "none"}, "notes_on_the_results": {"notes": ["The plasma frequency is 4.66 eV in the ab plane and 4.38 along c, with a root mean square of 4.57. On their own k-mesh, these sums have 0.58 states per eV and atom at the Fermi level.", "The resistivity times λ is 11.1 × 10⁻¹⁶ Ω m² in the ab plane and 17.3 along c, with a harmonic mean of 12.6."]}, "run_times": {"this_property": ["r²SCAN single point with band energies, 4 runs (5 atoms, 512 k-points): from 10 s (bands at 89 k-points) to 27 s (bands at 320 k-points) on 4 vCPUs (AMD EPYC), summing to 74 s.", "r²SCAN single point with band energies (5 atoms, 512 k-points, bands at 525 k-points): 8 s on 16 vCPUs (AMD EPYC).", "BoltzTraP2, band interpolation and Boltzmann transport, 3 runs (5 atoms, 4 bands): from 6 s (89 irreducible k-points) to 8 s (525 irreducible k-points) on 4 vCPUs (Intel Xeon), summing to 21 s.", "Together these used 8.5 vCPU-minutes."]}}